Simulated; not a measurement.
{"material": "amorphous Co₄₇Fe₃₀P₂₃", "nominal_atomic_percent": {"Co": 47.0, "Fe": 30.0, "P": 23.0}, "how_its_cells_were_made": "The learned potential PET-OMat-S 1.0 cooled 4 melts of about 100 atoms (starting temperature 1600 to 1700 K) at 17 to 18 K/ps, with its pressure corrected to DFT's, to 45% of their starting temperature, and then to 300 K in a few ps. VASP, in r²SCAN at one k-point, with collinear spin from a ferromagnetic start, then relaxed each glass's atoms and volume at 0 K. So fast a quench leaves more disorder than a real glass has, and the composition may really crystallise or unmix.", "cell": "Number 2 of 4. One cell's values scatter about the glass's.", "atoms_in_the_cell": {"Co": 47, "Fe": 30, "P": 23}, "structure": {"method": "A learned potential's quench, relaxed in r²SCAN by VASP.", "cubic_cell_side_angstrom": 10.395, "positions_angstrom": {"Co": [[2.67, 6.58, 6.0], [10.09, 3.41, 3.1], [5.62, 0.59, 10.0], [5.53, 7.31, 8.7], [7.46, 10.28, 3.95], [8.36, 7.28, 4.37], [4.17, 8.26, 4.14], [9.46, 5.43, 8.82], [5.55, 3.53, 7.43], [0.8, 8.77, 3.43], [3.34, 2.3, 4.27], [7.94, 5.84, 2.42], [8.84, 5.55, 6.27], [1.43, 2.03, 10.15], [9.69, 1.75, 1.32], [6.32, 6.46, 0.51], [5.2, 3.82, 4.82], [7.75, 3.9, 4.29], [2.93, 8.45, 1.82], [8.89, 8.77, 2.4], [3.54, 6.93, 10.31], [8.63, 2.98, 9.58], [3.22, 4.23, 6.38], [10.37, 2.01, 7.81], [7.96, 8.07, 8.7], [3.52, 4.23, 2.62], [9.3, 8.21, 6.52], [4.26, 5.06, 8.79], [8.92, 0.62, 6.06], [6.2, 3.94, 10.22], [6.04, 1.99, 3.26], [3.88, 9.33, 8.81], [1.83, 8.76, 9.99], [9.01, 6.94, 0.48], [1.83, 5.81, 8.45], [10.36, 7.74, 9.01], [7.9, 0.6, 8.48], [10.0, 0.69, 3.5], [4.05, 2.65, 0.38], [0.38, 6.73, 5.04], [1.69, 8.48, 7.36], [3.22, 0.28, 0.73], [5.38, 0.86, 7.53], [9.32, 9.51, 0.01], [7.09, 9.63, 6.52], [7.86, 3.27, 1.73], [5.08, 10.04, 2.53]], "Fe": [[10.11, 4.28, 0.77], [7.07, 7.19, 6.59], [1.62, 4.37, 4.49], [1.73, 0.33, 8.48], [3.19, 0.11, 6.42], [1.75, 2.31, 2.07], [7.01, 5.45, 8.4], [5.09, 8.72, 0.52], [2.67, 3.11, 8.38], [1.15, 6.37, 0.35], [4.73, 8.62, 6.56], [6.88, 1.89, 5.8], [9.82, 2.76, 5.44], [6.16, 6.17, 4.3], [10.31, 6.47, 2.6], [9.96, 9.83, 7.99], [7.53, 0.32, 1.55], [4.95, 5.91, 6.59], [1.86, 2.2, 6.34], [2.38, 4.4, 0.14], [5.95, 4.51, 2.5], [0.71, 4.36, 6.81], [5.14, 0.25, 4.9], [2.23, 6.61, 3.35], [8.38, 3.31, 7.22], [2.71, 10.32, 3.46], [4.55, 6.68, 2.27], [0.96, 0.05, 1.43], [0.81, 0.0, 5.75], [6.55, 8.04, 2.59]], "P": [[9.82, 1.06, 9.71], [4.47, 4.98, 0.64], [0.2, 6.59, 7.19], [4.03, 1.68, 2.34], [0.56, 3.88, 9.11], [3.48, 7.17, 8.03], [6.12, 2.13, 1.05], [8.04, 5.0, 0.18], [6.29, 8.51, 4.77], [9.4, 9.23, 4.58], [3.92, 5.58, 4.42], [7.45, 8.51, 0.58], [9.45, 5.22, 4.21], [2.2, 8.51, 5.07], [3.69, 1.2, 9.12], [6.81, 4.74, 6.11], [8.27, 1.94, 3.51], [4.29, 2.22, 6.22], [6.64, 2.32, 8.81], [1.19, 1.91, 4.26], [1.43, 4.75, 2.13], [0.38, 8.26, 1.26], [6.16, 9.39, 8.54]]}}, "density": {"method": "The volume that VASP's r²SCAN gave after the learned potential's quench.", "known_error": "Against 31 measured amorphous metals it was 3% high on average, and its root-mean-square error in a change was 9%.", "g_per_cm3": 7.62}}